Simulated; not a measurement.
{"formula": "CaLaCoFeO6", "space_group": "Pc", "property": "Bader charges", "method": {"name": "r²SCAN+U (U = 2.3 eV on Co and 2.5 eV on Fe), with Bader's analysis of the density", "program": "our DFT code", "known_error": "In our tests on over 100 crystals, our DFT code's and VASP's mean charges of an element differed by 0.01 e in the median, and by about 0.3 e at most, in perchlorates, where our DFT code's match a calculation with all the electrons."}, "notes": ["A Bader charge is not an oxidation state: in a salt it's usually smaller, and in an alloy it also counts how the atoms share the space.", "Our own script averages the atoms' charges, and gives any maximum of the density on a bond between two like atoms of a non-metal or metalloid to those atoms.", "The remaining notes are on the crystal's structure and ground state.", "In our tests on oxides, the gap in r²SCAN with a U missed measured ones by 0.5 eV on average, and was about as often too wide as too narrow.", "r²SCAN+U can choose the wrong magnetic order, or give one to a crystal that really has none."], "values": {"mean_charges_e": {"Ca": 1.61, "La": 2.17, "Co": 1.66, "Fe": 1.92, "O": -1.23}, "mean_basin_volumes_Å3": {"Ca": 11.4, "La": 16.7, "Co": 6.8, "Fe": 7.0, "O": 11.5}}, "structure": {"cell": {"a": 5.405, "b": 5.401, "c": 9.337, "beta": 125.3}, "sites": [["Ca", "2a", 0, 0.2177, 0], ["La", "2a", 0.4889, 0.2695, 0.4996], ["Co", "2a", 0.2425, 0.2502, 0.7498], ["Fe", "2a", 0.7419, 0.2511, 0.249], ["O", "2a", 0.052, 0.0218, 0.2802], ["O", "2a", 0.4198, 0.4724, 0.2135], ["O", "2a", 0.482, 0.028, 0.7188], ["O", "2a", 0.5573, 0.2579, -0.0048], ["O", "2a", 0.9389, 0.2381, 0.5037], ["O", "2a", 1.0023, 0.4648, 0.7863]], "relaxed_in": "r²SCAN+U (U = 2.3 eV on Co and 2.5 eV on Fe)", "starting_structure": "a calculated one from the Materials Project"}, "ground_state": {"method": "r²SCAN+U", "program": "our DFT code", "energy_above_hull_meV_per_atom": 19, "magnetic_order": "ferromagnetic"}, "run_times": {"this_property": ["Our DFT code, r²SCAN+U single point with Bader charges (20 atoms, 200 k-points, spin-polarised): 1.9 min on 16 vCPUs (AMD EPYC)."]}}